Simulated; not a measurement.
{"formula": "Bi2MgO6", "space_group": "P4_2/mnm", "property": "point defect", "of": {"defect": "interstitial Mg"}, "method": {"name": "r²SCAN supercell at one k-point, searched from several starting structures in PBEsol, corrected for its size, and set against HSE06's band edges", "program": "VASP 6.6.1, with our DFT code for the band edges and the permittivity, and pydefect 0.10.1 for the correction", "known_error": "This sort of defect wasn't checked systematically, but donors' levels deeper than 0.1 eV were 0.4 eV from measured ones on average, and anion vacancies' 0.6 eV; formation energies were 0.5 eV off for Schottky and Frenkel pairs, nearly all in halides, and a like calculation of neutral oxygen vacancies was 0.8 eV off."}, "notes": ["By these energies the crystal can't form from O₂ at 1000 K and 1 bar (−1.10 eV for O), so, of the growths that its competing phases allow, the one that needs the least of that gas is taken, whether or not it is the best. These energies put the crystal 11 meV per atom above its competing phases of other formulas, which is within the functional's error, so it is taken as level with them, which narrows the chemical potentials' range or fixes them. From its element at 0 K, whatever else that would form, it costs 5.98 eV less.", "The values leave out spin–orbit coupling.", "The remaining notes are on the crystal's structure and ground state.", "The ground state's two gaps alone don't show whether spin–orbit coupling has inverted the bands."], "caution": "Some of these results are doubtful; see the notes after them.", "structure": {"cell": {"a": 4.843, "c": 9.762}, "sites": [["Bi", "4e", 0, 0, 0.333], ["Mg", "2a", 0, 0, 0], ["O", "4f", 0.3035, 0.3035, 0], ["O", "8j", 0.3075, 0.3075, 0.3344]], "relaxed_in": "r²SCAN", "starting_structure": "a calculated one from the Materials Project"}, "values": {"host_band_gap_eV": 1.04, "stable_charges": [2, 1, 0], "further_charges_may_be_stable": true, "transition_levels": [{"charges": "+2/+1", "above_valence_band_eV": 0.99, "below_conduction_band_eV": 0.05, "kind": "shallow donor"}, {"charges": "+1/0", "above_valence_band_eV": 1.02, "below_conduction_band_eV": 0.01, "kind": "shallow donor"}], "formation_energy_with_fermi_level_at_valence_band_top_eV": {"+2": -2.11, "+1": -1.12, "0": -0.09}, "formation_energy_with_fermi_level_in_mid_gap_eV": -1.07, "growth_for_these_energies": {"chemical_potentials_from_elements_at_0_K_eV": {"Mg": -5.98}, "in_equilibrium_with": ["the phases into which the crystal would decompose, in its place", "solid BiO₂ from the Materials Project", "solid Bi₂Mg₄O₉ from Alexandria"]}}, "ground_state": {"method": "r²SCAN", "program": "our DFT code", "energy_above_hull_meV_per_atom": 14, "magnetic_order": "none"}, "notes_on_the_results": {"notes": ["Charges from +2 to 0 were calculated, in a supercell of 72 atoms whose images lie 9.7 Å apart. There, at one mean-value k-point, away from Γ, VASP relaxed six defect structures with PBEsol, and then, with r²SCAN, the best at each charge that the defect held. A relaxation stops, often at its first step in the second functional, once it is predicted to gain under 4 meV more in the first or 8 meV in the second, and that gain is counted. One that runs out of steps may have up to 50 meV left. The size correction (after Kumagai and Oba) uses a static permittivity of 12.0 to 16.0 by axis, from our DFT code's perturbation theory with r²SCAN. That functional gives this crystal a direct gap of only 0.10 eV, so the permittivity is a rough one, from a coarse k-mesh that avoids the points of high symmetry.", "Aligned by the mean electrostatic potential, HSE06's valence-band top lies 0.90 eV below r²SCAN's, and its conduction-band bottom 0.11 eV above r²SCAN's, whose gap is 0.03 eV with the supercell's settings. Since its bands meet or nearly do, r²SCAN's edges needn't be the same states as HSE06's, so whatever rests on them is rough. Unless it is said below, a deep level stays put while those edges move, so its depth changes by that edge's shift.", "The level (+2/+1) is shallow: no deeper state of its electron was found by a search that began in PBEsol, and a hydrogen-like model with a calculated band mass of 0.18 free-electron masses binds it by roughly 0.047 eV. The level (+1/0) is shallow: no deeper state of its electron was found by a search that began in PBEsol, and a hydrogen-like model with a calculated band mass of 0.18 free-electron masses binds it by roughly 0.012 eV.", "At a charge of +2, it has 6 O at 1.92 to 2.13 Å.", "No run was made at a negative charge, since the search stops where PBEsol shows no level of the defect's own for more electrons, so such a state isn't ruled out.", "When neutral it costs about nothing, so it mixes freely with the host.", "Only its likeliest places were calculated, so a lower one may have been missed. With so narrow a gap in r²SCAN the bands are far from parabolic, so the band mass is rough, and so is a shallow level's depth. Only the nearest neighbours are listed, so longer bonds may be left out.", "The remaining notes are on the crystal's structure and ground state.", "In r²SCAN, a gap as narrow as this crystal's is often half the real one, or less."]}, "run_times": {"this_property": ["Our DFT code, HSE06 single point (18 atoms, 64 k-points): 32 s on 16 vCPUs (AMD EPYC).", "Our DFT code, r²SCAN single point with band energies (18 atoms, 72 k-points, bands at 4 k-points): 19 s on 4 vCPUs (Intel Xeon).", "Our DFT code, r²SCAN DFPT permittivity and Born charges with their ground state (18 atoms, 75 k-points): 2.5 min on 16 vCPUs (AMD EPYC).", "Our DFT code, r²SCAN DFPT Γ-point phonons with their ground state (18 atoms, 75 k-points): 15 min on 16 vCPUs (AMD EPYC).", "pydefect, finite-size charge corrections, 5 runs: 2 to 3 s each on 4 vCPUs, summing to 12 s.", "Its runs, timed or not, include those on the perfect crystal, and any on an element, but not those behind its hull of competing phases."]}}